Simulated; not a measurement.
{"formula": "TiV6W", "space_group": "Amm2", "property": "electric field gradients and quadrupole couplings", "method": {"name": "r²SCAN", "program": "dft", "known_error": "In our tests on 74 crystals, none a known magnet or with a U, 83 quadrupole couplings lay typically 10% from the measured ones, but small ones can be far off, and in four salts with nearly degenerate d orbitals Fe's Mössbauer splittings were mostly 1.6 to 3 times too large."}, "notes": ["The gradients are for atoms at rest. Vzz is the tensor's principal value of largest size. A coupling is the size of eQVzz/h, for the isotope's tabulated quadrupole moment Q (Stone, IAEA, INDC(NDS)-0833, 2021). A site's number counts its element's sites in the structure's order.", "Spin–orbit coupling is left out, which can move the gradients at and beside W. In our tests it moved some heavy elements' by next to nothing, and Bi's in Bi₂Se₃ by over half.", "We haven't compared a gradient at W with measurement, so the known error doesn't cover it.", "The gradients are those of the magnetic state, whose order, uneven filling of the orbitals or slight distortion can give a site a gradient or an asymmetry that the structure's symmetry forbids. Where it makes a site's atoms differ, the largest is given. An NQR line leaves out the hyperfine field of that order, which would split it.", "The remaining notes are on the crystal's structure and ground state.", "r²SCAN can give a metal moments that are too large, or that the real one lacks, and can choose the wrong order."], "caution": "Some of these results are doubtful; see the notes after them.", "values": {"sites": {"Ti": {"Vzz_1e21_V_per_m2": -1.43, "asymmetry": 0.86, "isotope": "49Ti", "quadrupole_coupling_size_MHz": 8.55, "highest_NQR_line_MHz": 1.69}, "V1": {"Vzz_1e21_V_per_m2": -1.72, "asymmetry": 0.94, "Vzz_axis": "along a", "isotope": "51V", "quadrupole_coupling_size_MHz": 2.16, "highest_NQR_line_MHz": 0.42}, "V2": {"Vzz_1e21_V_per_m2": 0.65, "asymmetry": 0.93, "Vzz_axis": "along a", "isotope": "51V", "quadrupole_coupling_size_MHz": 0.822, "highest_NQR_line_MHz": 0.16}, "V3": {"Vzz_1e21_V_per_m2": 1.13, "asymmetry": 0.63, "Vzz_axis": "towards a neighbouring Ti", "isotope": "51V", "quadrupole_coupling_size_MHz": 1.43, "highest_NQR_line_MHz": 0.293}, "V4": {"Vzz_1e21_V_per_m2": -2.04, "asymmetry": 0.06, "Vzz_axis": "towards a neighbouring W", "isotope": "51V", "quadrupole_coupling_size_MHz": 2.56, "highest_NQR_line_MHz": 0.549}, "W": {"Vzz_1e21_V_per_m2": 5.06, "asymmetry": 0.43}}}, "structure": {"cell": {"a": 4.324, "b": 8.617, "c": 6.141}, "sites": [["Ti", "2a", 0, 0, 0], ["V", "2a", 0, 0, 0.5036], ["V", "2b", 0.5, 0, 0.2582], ["V", "4d", 0, 0.2457, 0.2535], ["V", "4e", 0.5, 0.2477, 1.0016], ["W", "2b", 0.5, 0, 0.7432]], "relaxed_in": "r²SCAN", "starting_structure": "a calculated one from the Alexandria database"}, "ground_state": {"method": "r²SCAN", "program": "dft", "energy_above_hull_meV_per_atom": 35, "magnetic_order": "antiferromagnetic"}, "notes_on_the_results": {"notes": ["By Löwdin's projections, V1's d orbitals hold 4.01 electrons, and dxy + dx²−y² − (dxz + dyz)/2 − dz² is −0.06, with z along the axis of Vzz; V3's d orbitals hold 3.95 electrons, and dxy + dx²−y² − (dxz + dyz)/2 − dz² is −0.03, with z along the axis of Vzz; V4's d orbitals hold 3.99 electrons, and dxy + dx²−y² − (dxz + dyz)/2 − dz² is −0.05, with z along the axis of Vzz. These counts move charge from anions to cations, so they compare only between sites with like neighbours, and to about 0.03 electron. A positive imbalance makes Vzz more positive, but uneven p orbitals, which aren't counted, often outweigh it.", "At Ti and W, a coarser mesh of k-points may change the gradient by up to a quarter, or by 0.04 × 10²¹ V/m² where it is small.", "Where the asymmetry is near 1, Vzz's sign and axis say little."]}, "run_times": {"this_property": ["r²SCAN single point with electric field gradients, 2 runs (16 atoms, spin-polarised): 2.0 min (384 k-points) and 4.9 min (864 k-points) on 16 vCPUs (AMD EPYC).", "r²SCAN single point (16 atoms, 384 k-points, spin-polarised): 3.4 min on 16 vCPUs (AMD EPYC).", "Together these used 2.8 vCPU-hours."]}}